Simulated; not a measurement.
{"formula": "HfSnTe3", "space_group": "Pnma", "property": "relaxed structure and formation energy", "method": {"name": "r²SCAN+rVV10", "program": "dft", "known_error": "On crystals of molecules or chains in our tests, it missed measured formation enthalpies by 0.07 eV per atom and volumes by 3% on average. Its competing phases and elements may have used any of our builds. Put on one zero, their energies agreed within 0.13 meV per atom in nine of ten, but about one magnetic run in fifty ended in another state."}, "notes": ["A learned potential took the relaxation's first steps, and DFT finished it. No distortion of lower symmetry was looked for, except any that an order of spins or orbitals brings, so the crystal may be unstable against one.", "The values with spin–orbit coupling rest on a further run, with no atom moved. All the others leave it out.", "The hull is built from a list of measured and predicted phases of these elements, in the same method. Most of those were relaxed by a learned potential and then loosely by DFT, which in a few left the potential's cell as it was.", "In our tests the cohesive energies of 22 transition metals missed by 0.4 eV per atom on average, and a compound carries its elements' errors in proportion.", "A label such as Te1 counts that element's sites, in the structure's order.", "The formation energy is relative to hcp Hf, grey Sn and trigonal Te.", "Our list of phases has no other structure of this formula, so none was compared.", "Its band edges weren't searched for again with spin–orbit coupling, so its gap with that may be too wide. Its two gaps alone don't show whether spin–orbit coupling has inverted the bands.", "With spin–orbit coupling a gap in r²SCAN+rVV10 is usually too narrow, unless the bands are inverted, so it needn't be nearer the real one than the gap without."], "caution": "Some of these results are doubtful; see the notes after them.", "values": {"formation_energy_eV_per_atom": -0.68, "energy_above_hull_meV_per_atom": 21, "cohesive_energy_eV_per_atom": 4.21, "band_gap_eV": 0.48, "gap_is_direct": false, "least_direct_gap_eV": 0.5, "density_g_per_cm3": 6.88, "volume_Å3_per_atom": 32.81, "magnetic_order": "none", "formation_energy_with_spin_orbit_eV_per_atom": -0.671, "band_gap_with_spin_orbit_eV": 0.26, "least_direct_gap_with_spin_orbit_eV": 0.28, "dimensions_of_bonding": 1, "is_polar": false, "nearest_neighbours_Å": {"Hf–Te": 2.87, "Sn–Te": 2.92}, "neighbours": {"Hf": "6 Te at 2.87 to 2.90 Å [HfTe₆ octahedron, angles 85 to 95°]", "Sn": "4 Te (2 at 2.92, 1 at 2.99 and 1 at 3.54 Å) [SnTe₄, all to one side, with angles of 76, 89, 92 and 163°; 2 more Te at 3.84 Å]", "Te1": "3 Hf (1 at 2.88 and 2 at 2.90 Å) and 1 Sn at 3.54 Å", "Te2": "2 Hf at 2.89 Å and 1 Sn at 2.99 Å", "Te3": "1 Hf at 2.87 Å and 2 Sn at 2.92 Å"}, "lowest_mixture_of_other_formulas": [{"formula": "HfTe2", "space_group": "P-3m1", "share_of_atoms": 0.6, "formation_energy_eV_per_atom": -0.981, "structure_is_from": "the Materials Project"}, {"formula": "SnTe", "space_group": "Fm-3m", "share_of_atoms": 0.4, "formation_energy_eV_per_atom": -0.283, "structure_is_from": "the Materials Project"}], "energy_above_that_mixture_meV_per_atom": 21}, "structure": {"cell": {"a": 10.365, "b": 4.081, "c": 15.514}, "sites": [["Hf", "4c", 0.1568, 0.25, 0.0483], ["Sn", "4c", 0.0562, 0.25, 0.6613], ["Te", "4c", 0.0173, 0.25, 0.8877], ["Te", "4c", 0.1706, 0.25, 0.4841], ["Te", "4c", 0.2624, 0.25, 0.2197]], "relaxed_in": "r²SCAN+rVV10", "before_relaxation": {"source": "a guess, made by putting other elements into another crystal's structure, and relaxing or resizing it with learned potentials", "space_group": "Pnma", "cell": {"a": 10.5, "b": 4.13, "c": 15.855}, "sites": [["Hf", "4c", 0.1545, 0.25, 0.0503], ["Sn", "4c", 0.0652, 0.25, 0.6569], ["Te", "4c", 0.019, 0.25, 0.8904], ["Te", "4c", 0.1765, 0.25, 0.4858], ["Te", "4c", 0.2601, 0.25, 0.2177]]}}, "notes_on_the_results": {"notes": ["With a gap as narrow as this crystal's, r²SCAN+rVV10 can put the wrong valley lowest, as it does in Ge.", "Through its 6 Te, Hf shares edges with 4 Hf and 2 Sn, and corners with 3 Sn. Through its 4 Te, Sn shares edges with 2 Hf, and corners with 3 Hf and 2 Sn (Sn–Te–Sn 89°).", "The strongest bonds, judged by their lengths, form chains, and the shortest contact between those is Sn–Te at 3.54 Å.", "No moments survive from a start with parallel spins.", "The band gap is indirect, from Γ to the zone-boundary point k = (0, 0, 0.5). At their nearest, the two edges' k-points lie 0.20 Å⁻¹ apart. The least direct gap lies at Γ. Here k is in the reciprocal axes of the conventional cell.", "In r²SCAN+rVV10, a gap as narrow as this crystal's is often half the real one, or less."]}, "run_times": {"relaxation_and_ground_state": ["The learned potential PET-MAD, first guess at the structure, which DFT may not use (20 atoms): 14 s on 4 vCPUs (AMD EPYC).", "r²SCAN+rVV10 single point, 2 runs (20 atoms): 33 s (20 k-points) and 54 s (16 k-points, spin-polarised) on 4 vCPUs (AMD EPYC).", "r²SCAN+rVV10 single point (20 atoms, 64 k-points): 20 s on 16 vCPUs (AMD EPYC).", "r²SCAN+rVV10 relaxation, 2 runs (20 atoms): 18 s (60 k-points, 2 steps) and 28 s (36 k-points, 8 steps) on 16 vCPUs (AMD EPYC).", "r²SCAN+rVV10 single point with band energies, 2 runs (20 atoms, 32 k-points): 16 s (bands at 15 k-points) and 26 s (bands at 64 k-points) on 16 vCPUs (AMD EPYC).", "r²SCAN+rVV10+SOC single point with band energies, 2 runs (20 atoms, 20 k-points, bands at 10 k-points): 33 to 42 s each on 16 vCPUs (AMD EPYC).", "Together these used 56 vCPU-minutes."]}}